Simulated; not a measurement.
{"formula": "La3CuAg2", "space_group": "Cmmm", "property": "electric field gradients and quadrupole couplings", "method": {"name": "r²SCAN", "program": "dft", "known_error": "In our tests on 74 crystals, 83 quadrupole couplings of various elements lay typically 10% from the measured ones, and within 25% four times in five, though small ones can be far off."}, "notes": ["The gradients are for atoms at rest. Vzz is the tensor's principal value of largest size. A coupling is the size of eQVzz/h, for the isotope's tabulated quadrupole moment Q (Stone, IAEA, INDC(NDS)-0833, 2021). A site's number counts its element's sites in the structure's order."], "caution": "Some of these results are doubtful; see the notes after them.", "structure": {"cell": {"a": 5.313, "b": 15.939, "c": 3.754}, "sites": [["La", "2a", 0, 0, 0], ["La", "4i", 0, 0.344, 0], ["Cu", "2c", 0.5, 0, 0.5], ["Ag", "4j", 0, 0.1762, 0.5]], "relaxed_in": "r²SCAN", "starting_structure": "a calculated one from the Alexandria database"}, "values": {"sites": {"La1": {"Vzz_1e21_V_per_m2": -3.23, "asymmetry": 0.17, "isotope": "139La", "quadrupole_coupling_size_MHz": 16.1, "highest_NQR_line_MHz": 3.44}, "La2": {"Vzz_1e21_V_per_m2": -1.33, "asymmetry": 0.37, "isotope": "139La", "quadrupole_coupling_size_MHz": 6.63, "highest_NQR_line_MHz": 1.4}, "Cu": {"Vzz_1e21_V_per_m2": 1.54, "asymmetry": 0.95, "Vzz_axis": "along b", "isotope": "63Cu", "quadrupole_coupling_size_MHz": 8.18, "highest_NQR_line_MHz": 4.66}, "Ag": {"Vzz_1e21_V_per_m2": -1.06, "asymmetry": 0.19}}}, "ground_state": {"method": "r²SCAN", "program": "dft", "energy_above_hull_meV_per_atom": 26, "magnetic_order": "none"}, "notes_on_the_results": {"notes": ["By Löwdin's projections, Cu's d orbitals hold 9.69 electrons, and dxy + dx²−y² − (dxz + dyz)/2 − dz² is +0.01, with z along the axis of Vzz. These counts move charge from anions to cations, so they compare only between sites with like neighbours, and to about 0.03 electron. A positive imbalance makes Vzz more positive, but uneven p orbitals, which aren't counted, often outweigh it.", "At La1, La2 and Ag, a coarser mesh of k-points may change the gradient by up to a quarter, or by 0.04 × 10²¹ V/m² where it is small.", "Where the asymmetry is near 1, Vzz's sign and axis say little."]}, "run_times": {"this_property": ["r²SCAN single point with electric field gradients (6 atoms, 2,496 k-points): 13 s on 16 vCPUs (AMD EPYC).", "r²SCAN single point with electric field gradients (6 atoms, 1,188 k-points): 52 s on 4 vCPUs (Intel Xeon).", "r²SCAN single point (6 atoms, 560 k-points): 27 s on 4 vCPUs (AMD EPYC).", "Together these used 8.7 vCPU-minutes."]}}